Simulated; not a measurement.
{"formula": "RbNa2Tl3Cl6", "space_group": "C2/m", "property": "effective masses", "method": {"name": "r²SCAN+rVV10 without spin–orbit coupling or phonons, as the bare bands' conductivity masses, averaged over each edge's carriers at 300 K", "program": "The DFT code and BoltzTraP2 26.3.1", "known_error": "Without spin–orbit coupling, masses in compounds of Tl, Pb, Bi, Po or At can be far off, and in our tests on two lead chalcogenides were about four times the measured ones or more."}, "notes": ["A carrier's mass is the harmonic mean over directions.", "The distance to the next band is the least at one k-point, among the states within 0.1 eV of the edge.", "Spin–orbit coupling on its heavy atoms can change the masses markedly.", "Coordinates of k are in the reciprocal axes of the conventional cell.", "The remaining notes are on the crystal's structure and ground state.", "Without spin–orbit coupling, the gap in r²SCAN+rVV10 of a halide of Tl or Pb is typically about 10% too narrow.", "With spin–orbit coupling a gap in r²SCAN+rVV10 is usually too narrow, so it needn't be nearer the real one than the gap without."], "structure": {"cell": {"a": 19.004, "b": 4.285, "c": 8.789, "beta": 104.22}, "sites": [["Rb", "2a", 0, 0, 0], ["Na", "4i", 0.3256, 0, 0.6586], ["Tl", "2c", 0, 0, 0.5], ["Tl", "4i", 0.3376, 0, 0.1777], ["Cl", "4i", 0.1771, 0, 0.1145], ["Cl", "4i", 0.1762, 0, 0.567], ["Cl", "4i", 0.4743, 0, 0.733]], "relaxed_in": "r²SCAN+rVV10", "starting_structure": "a calculated one from the Alexandria database"}, "values": {"electron_mass_mₑ": 1.2, "electron_masses_by_direction_mₑ": {"along b": 0.66, "along c": 1.1, "normal to the bc plane": 9.6}, "electron_density_of_states_mass_mₑ": 2.1, "effective_density_of_conduction_states_at_300_K_per_cm3": 7.7e+19, "conduction_bottom_at": "zone-boundary point k = (0.5, 0.5, 0)", "distance_to_the_next_conduction_band_eV": 0.25, "hole_mass_mₑ": 2.3, "hole_masses_by_direction_mₑ": {"at 20° from [10−1]": 1.5, "along b": 2.5, "at 21° from [101]": 4.1}, "hole_density_of_states_mass_mₑ": 2.4, "effective_density_of_valence_states_at_300_K_per_cm3": 9.4e+19, "valence_top_at": "zone-boundary point k = (1, 0, −0.5)", "distance_to_the_next_valence_band_eV": 0.26}, "ground_state": {"method": "r²SCAN+rVV10", "program": "dft", "energy_above_hull_meV_per_atom": 44, "magnetic_order": "none"}, "run_times": {"this_property": ["r²SCAN+rVV10 single point with band energies, 5 runs (12 atoms, 36 k-points): from 6 s (bands at 286 k-points) to 27 s (bands at 320 k-points) on 16 vCPUs, summing to 79 s.", "BoltzTraP2, band interpolation and Boltzmann transport (12 atoms, 5 bands, 557 irreducible k-points): 6 s on 4 vCPUs (AMD EPYC).", "Together these used 21 vCPU-minutes."]}}